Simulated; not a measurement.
{"formula": "Cs2KSn2F7", "space_group": "C2/m", "property": "effective masses", "method": {"name": "r²SCAN without spin–orbit coupling or phonons, as the bare bands' conductivity masses, averaged over each edge's carriers at 300 K", "program": "The DFT code and BoltzTraP2 26.3.1", "known_error": "In our tests against HSE06 with spin–orbit coupling, r²SCAN's mean masses were 8% off for the electrons of 12 semiconductors and 13% off for the holes of nine, which were mostly too light."}, "notes": ["A carrier's mass is the harmonic mean over directions.", "The distance to the next band is the least at one k-point, among the states within 0.1 eV of the edge.", "Coordinates of k are in the reciprocal axes of the conventional cell.", "The remaining notes are on the crystal's structure and ground state.", "The gap of a halide in r²SCAN is typically 25 to 35% too narrow, by our tests."], "structure": {"cell": {"a": 7.14, "b": 6.742, "c": 11.414, "beta": 99.83}, "sites": [["Cs", "4i", 0.1692, 0, 0.3616], ["K", "2a", 0, 0, 0], ["Sn", "4i", 0.4118, 0, 0.8049], ["F", "2b", 0, 0.5, 0], ["F", "4i", 0.221, 0, 0.6179], ["F", "8j", 0.2254, 0.2109, 0.8458]], "relaxed_in": "r²SCAN", "starting_structure": "a calculated one from the Alexandria database"}, "values": {"electron_mass_mₑ": 0.68, "electron_masses_by_direction_mₑ": {"at 5° from c": 0.56, "along b": 0.75, "at 5° from the normal to the bc plane": 0.78}, "electron_density_of_states_mass_mₑ": 0.68, "effective_density_of_conduction_states_at_300_K_per_cm3": 1.4e+19, "conduction_bottom_at": "Γ", "distance_to_the_next_conduction_band_eV": 0.75, "hole_mass_mₑ": 3.0, "hole_masses_by_direction_mₑ": {"along b": 2.2, "at 23° from [10−1]": 2.7, "at 4° from [101]": 5.0}, "hole_density_of_states_mass_mₑ": 2.8, "effective_density_of_valence_states_at_300_K_per_cm3": 1.2e+20, "valence_top_at": "zone-boundary point k = (1, 0, 0)", "distance_to_the_next_valence_band_eV": 0.26}, "ground_state": {"method": "r²SCAN", "program": "dft", "energy_above_hull_meV_per_atom": 91, "magnetic_order": "none"}, "run_times": {"this_property": ["r²SCAN single point with band energies (12 atoms, 36 k-points, bands at 55 k-points): 21 s on 4 vCPUs (Intel Xeon).", "r²SCAN single point with band energies, 4 runs (12 atoms, 36 k-points): from 12 s (bands at 242 k-points) to 28 s (bands at 320 k-points) on 16 vCPUs (Intel Xeon), summing to 71 s.", "BoltzTraP2, band interpolation and Boltzmann transport (12 atoms, 4 bands, 558 irreducible k-points): 5 s on 4 vCPUs (AMD EPYC).", "Together these used 21 vCPU-minutes."]}}